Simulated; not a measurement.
{"formula": "LaCuSbO", "space_group": "P4/nmm", "property": "plasma frequency and Fermi velocity", "method": {"name": "r²SCAN", "program": "The DFT code and BoltzTraP2 26.3.1", "known_error": "In our tests on 28 metals, its plasma frequencies missed the measured ones by 13% in the median and were mostly too high, most of all in the magnets Fe and FeSn, at 1.7 and 2.6 times the measured."}, "notes": ["BoltzTraP2 interpolated the bands from 315 irreducible k-points. The sums over the Fermi surface are at 300 K, without spin–orbit coupling. The plasma frequency is Drude's, unscreened. All electrons are taken to have one mean free path λ, which isn't calculated. Correlations that make electrons heavier are left out."], "values": {"plasma_frequency_eV": 3.46, "rms_fermi_velocity_1e5_m_per_s": 5.45, "resistivity_times_mean_free_path_1e-16_ohm_m2": 24.0, "lowest_plasma_frequency_eV": 1.34, "highest_plasma_frequency_eV": 4.13, "resistivity_times_mean_free_path_along_best_axis_1e-16_ohm_m2": 17.6, "resistivity_times_mean_free_path_along_worst_axis_1e-16_ohm_m2": 89.0}, "structure": {"origin_choice": 2, "cell": {"a": 4.084, "c": 9.853}, "sites": [["La", "2c", 0.25, 0.25, 0.3765], ["Cu", "2a", 0.75, 0.25, 0], ["Sb", "2c", 0.25, 0.25, 0.835], ["O", "2b", 0.75, 0.25, 0.5]], "relaxed_in": "r²SCAN", "starting_structure": "a calculated one, made by putting other elements into a structure from the Materials Project or the Crystallography Open Database and relaxing it with the learned potential PET-OMat"}, "ground_state": {"method": "r²SCAN", "program": "dft", "energy_above_hull_meV_per_atom": 17, "magnetic_order": "none"}, "notes_on_the_results": {"notes": ["The plasma frequency is 4.13 eV in the ab plane and 1.34 along c, with a root mean square of 3.46. On their own k-mesh, these sums have 0.32 states per eV and atom at the Fermi level.", "The resistivity times λ is 17.6 × 10⁻¹⁶ Ω m² in the ab plane and 89.0 along c, with a harmonic mean of 24.0."]}, "run_times": {"this_property": ["r²SCAN single point with band energies, 2 runs (8 atoms, 256 k-points): 15 s (bands at 56 k-points) and 18 s (bands at 135 k-points) on 4 vCPUs (AMD EPYC).", "r²SCAN single point with band energies, 3 runs (8 atoms, 256 k-points): from 9 s (bands at 315 k-points) to 12 s (bands at 320 k-points) on 16 vCPUs (AMD EPYC), summing to 32 s.", "BoltzTraP2, band interpolation and Boltzmann transport, 3 runs (8 atoms, 4 bands): from 3 s (135 irreducible k-points) to 4 s (315 irreducible k-points) on 4 vCPUs (AMD EPYC), summing to 11 s.", "Together these used 11 vCPU-minutes."]}}